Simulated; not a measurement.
{"formula": "TlNiNpS3", "space_group": "P2_1/m", "property": "altermagnetism and spin splitting", "method": {"name": "r²SCAN", "program": "dft", "known_error": "Its classing of a given order agreed with a second analysis for all 137 antiferromagnets in our tests, so it is as sure as the calculated order and structure."}, "notes": ["These values belong to the calculated collinear order, which may well not be the real one, and another order would have others.", "In the calculated order, spins are parallel out to 2.68 Å, and opposed in all of the Ni–Np pairs at 3.30 Å and in none of the Ni–Ni pairs at 3.98 Å. The real crystal's pattern can be another.", "The values leave out spin–orbit coupling.", "The remaining notes are on the crystal's structure and ground state.", "A partly filled 5f shell has several states in r²SCAN, and a calculation can end in one that is up to 0.1 eV per atom above the lowest, with another gap and another ranking of the magnetic orders.", "The moments on neptunium are the spins alone, without the orbital moment, which opposes the spin and is usually as large or larger. The real moments on neptunium, and their order, may be quite different, or they may vanish.", "r²SCAN puts the filled 5f levels of neptunium too high and the empty ones too low, which can close a gap.", "Without a U, r²SCAN can turn an insulating sulfide or selenide with moments into a metal, as r²SCAN did GaV₄S₈ in our tests, though most such metals had no gap in HSE06 either.", "r²SCAN can give a metal moments that are too large, or that the real one lacks, and can choose the wrong order."], "caution": "The crystal's structure or ground state is in some doubt; see the notes after the results.", "structure": {"cell": {"a": 8.848, "b": 3.98, "c": 8.956, "beta": 106.46}, "sites": [["Tl", "2e", 0.1891, 0.25, 0.2259], ["Ni", "2e", 0.0794, 0.25, 0.5885], ["Np", "2e", 0.6741, 0.25, 0.163], ["S", "2e", 0.1216, 0.25, 0.8524], ["S", "2e", 0.5472, 0.25, 0.8441], ["S", "2e", 0.8176, 0.25, 0.4677]], "relaxed_in": "r²SCAN", "starting_structure": "a calculated one from the Alexandria database"}, "values": {"is_altermagnet": false, "largest_spin_moment_within_a_sphere_μB": 3.19}, "ground_state": {"method": "r²SCAN", "program": "dft", "energy_above_hull_meV_per_atom": 31, "magnetic_order": "antiferromagnetic", "kind_of_order_is_decided_in_this_method": false}, "notes_on_the_results": {"notes": ["It isn't an altermagnet, since a translation takes one spin's atoms to the other's, which makes the two spins' bands the same at every k-point. None of the orders that were searched is one.", "The remaining notes are on the crystal's structure and ground state.", "The magnetic order is undecided, since the lowest states are too close to rank with confidence.", "Spin–orbit coupling takes the ground state's density of states at the Fermi level from 0.20 to 0.26 per eV per atom."]}}